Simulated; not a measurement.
{"formula": "CdSe", "space_group": "P6_3mc", "property": "relaxed structure and ground state", "method": {"name": "SCAN", "program": "VASP 6.6.1", "in_general": "The crystal is relaxed with density functional theory in VASP, a plane-wave PAW code, using SCAN, a meta-GGA functional, with spin. DFT starts from a learned potential's guess (PET-MAD or PET-OMat) where that lies near the starting structure, and from the starting structure too where the guess goes far. A few collinear magnetic orders are tried wherever a moment survives, and the relaxation keeps the starting symmetry unless such an order lowers it. All this is at 0 K, for perfectly ordered crystals, without zero-point energy, spin–orbit coupling, a Hubbard U or long-range dispersion forces. VASP gives the energies, forces and stresses, and our own optimiser moves the atoms and the cell, with the stress corrected for the finite cutoff."}, "values": {"volume_Å3_per_atom": 28.61, "density_g_per_cm3": 5.55, "formation_energy_eV_per_atom": -0.703, "band_gap_eV": 0.98, "least_direct_gap_eV": 0.98, "magnetic_order": "none"}, "structure": {"cell": {"a": 4.328, "c": 7.054}, "sites": [["Cd", "2b", "1/3", "2/3", 0], ["Se", "2b", "1/3", "2/3", 0.3762]], "relaxed_in": "SCAN", "starting_structure": "a measured one from the Crystallography Open Database", "before_relaxation": {"space_group": "P6_3mc", "cell": {"a": 4.299, "c": 7.01}, "sites": [["Cd", "2b", "1/3", "2/3", 0], ["Se", "2b", "1/3", "2/3", 0.3768]]}}, "measured": ["Measured at an unlisted temperature: a = 4.299 Å and c = 7.010 Å (Freeman et al., Acta Crystallographica A, 1977; COD 9016056). The relaxed volume is 2.0% larger. In the measured cell, the relaxed fractional coordinates put every atom within 0.01 Å of its measured place."], "notes_on_the_results": {"notes": ["Relaxed CdSe: space group P6_3mc, 4 atoms in the primitive cell, 28.61 Å³ per atom, 5.55 g/cm³", "Neighbours: Cd has 4 Se at 2.65 Å [CdSe₄ tetrahedron]. Se has 4 Cd at 2.65 Å.", "Formation energy: −0.703 eV per atom, from hcp Cd (space group P6_3/mmc) and trigonal Se (space group P3_121).", "Magnetism: no moments survive from a start with parallel spins.", "Band gap (SCAN): 0.98 eV, direct, at Γ."]}, "run_times": {"this_calculation": ["VASP, SCAN single point, 3 runs (4 atoms): from 62 s (75 k-points, spin-polarised, light settings) to 98 s (288 k-points) on 4 vCPUs (AMD EPYC), summing to 4.1 min.", "The learned potential PET-OMat, finite-difference Hessian to precondition DFT's relaxation (4 atoms): 16 s on 4 vCPUs (AMD EPYC).", "VASP, SCAN relaxation (4 atoms, 108 k-points, 3 steps): 3.2 min on 4 vCPUs (AMD EPYC).", "VASP, SCAN single point with band energies (4 atoms, 245 k-points, bands at 115 k-points): 4.1 min on 4 vCPUs (AMD EPYC).", "Together these used 47 vCPU-minutes."]}}